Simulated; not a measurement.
{"formula": "CdSnAs0.5P1.5", "space_group": "I-42d", "property": "random alloy", "of": {"alloy": "CdSn(As1-xPx)2", "x": 0.75}, "method": {"name": "r²SCAN+rVV10 on a special quasirandom cell of 80 atoms, at 0 K and without the entropy of mixing; the gap is HSE06's without spin–orbit coupling, self-consistent on one k-point, plus what a dense mesh adds in the end members, and with degenerate band edges averaged", "program": "The DFT code, and icet 4.0 for the arrangement", "known_error": "In our tests on 14 alloys of tetrahedral semiconductors, the gap (with spin–orbit coupling, where that was calculated) was on average 0.2 eV narrower than the measured one (mostly at low temperature); and six alloys' interaction parameters lay on average 0.03 eV from those fitted to phase diagrams, usually above."}, "notes": ["The distances are means over each shared site's 4 nearest atoms."], "values": {"band_gap_eV": 0.96, "band_gap_with_spin_orbit_eV": 0.94, "gap_type": "direct", "valence_top_at": "Γ", "conduction_bottom_at": "Γ", "bowing_at_this_x_eV": null, "end_members_gaps_in_this_structure_eV": {"CdSnAs2": 0.27, "CdSnP2": 1.2}, "mixing_energy_meV_per_atom": 2.5, "interaction_parameter_eV_per_shared_site": 0.026, "formation_energy_eV_per_atom": -0.166, "density_g_per_cm3": 5.06, "volume_Å3_per_atom": 25.87, "volume_above_vegards_law_percent": -0.1, "mean_nearest_neighbour_distances_Å": {"Cd–As": 2.64, "Cd–P": 2.57, "Sn–As": 2.6, "Sn–P": 2.52}}, "structure": {"cell": {"a": 5.96, "c": 11.653}, "sites": [["Cd", "4a", 0, 0, 0], ["Sn", "4b", 0, 0, 0.5], [{"As": 0.25, "P": 0.75}, "8d", 0.2561, 0.25, 0.125]], "relaxed_in": "r²SCAN+rVV10", "starting_structure": "one between the relaxed CdSnAs2 and CdSnP2, both begun in the structure of CdSnAs2, which is a calculated one from the Materials Project"}, "ground_state": {"method": "r²SCAN+rVV10", "program": "dft", "energy_above_hull_meV_per_atom": 2}, "notes_on_the_results": {"notes": ["The gap with spin–orbit coupling is HSE06's, less the 0.02 eV that the coupling takes from r²SCAN+rVV10's gap in this cell.", "The bowing has no value, since CdSnAs2's gap is so narrow that its bands may be inverted. Taken as they stand, the gaps would give 0.08 eV.", "The structure is the supercell's average, in CdSnAs2's symmetry, and the atoms lie up to 0.14 Å from its sites. A learned potential took the relaxation's first steps, and DFT finished it.", "The formation energy is relative to hcp Cd, grey Sn, grey As and black P (measured enthalpies usually start from red P or else from white P, which lies higher).", "Another structure of this formula, one from OQMD in space group C2, is level with the crystal, and has nearly the same volume."]}, "run_times": {"this_property": ["r²SCAN+rVV10 single point, 4 runs (8 atoms): from 13 s (36 k-points, spin-polarised) to 29 s (432 k-points) on 4 vCPUs (Intel Xeon), summing to 80 s.", "r²SCAN+rVV10 relaxation (8 atoms, 75 k-points, 5 steps): 15 s on 4 vCPUs (Intel Xeon).", "r²SCAN+rVV10 relaxation (8 atoms, 200 k-points, 3 steps): 16 s on 16 vCPUs (Intel Xeon).", "r²SCAN+rVV10 single point with band energies, 2 runs (8 atoms, 200 k-points): 14 s (bands at 112 k-points) and 22 s (bands at 301 k-points) on 16 vCPUs (Intel Xeon).", "r²SCAN+rVV10 single point with band energies, 5 runs: from 10 s (8 atoms, 200 k-points, bands at 3 k-points) to 6.1 min (80 atoms, 1 k-point, bands at 5 k-points) on 4 vCPUs (Intel Xeon), summing to 7.0 min.", "r²SCAN+rVV10 single point with density of states (8 atoms, 75 k-points, 600-point k-mesh for the density of states): 29 s on 4 vCPUs (Intel Xeon).", "r²SCAN+rVV10+SOC single point with density of states (8 atoms, 75 k-points, 600-point k-mesh for the density of states): 40 s on 16 vCPUs (AMD EPYC).", "r²SCAN+rVV10+SOC single point with band energies, 2 runs: 23 s (8 atoms, 75 k-points, bands at 9 k-points) and 3.0 min (80 atoms, 1 k-point, bands at 1 k-point) on 16 vCPUs (Intel Xeon).", "r²SCAN+rVV10+SOC single point with band energies, 2 runs (8 atoms, 10 k-points, bands at 2 k-points): 26 to 41 s each on 4 vCPUs (Intel Xeon).", "The learned potential PET-MAD, first guess at the structure, which DFT may not use (8 atoms): 12 s on 4 vCPUs (AMD EPYC).", "r²SCAN+rVV10 single point, 5 runs (8 atoms): from 9 s (75 k-points, spin-polarised) to 16 s (80 k-points) on 4 vCPUs (AMD EPYC), summing to 62 s.", "r²SCAN+rVV10 relaxation (8 atoms, 5×5×5 k-mesh, 5 steps): 16 s on 4 vCPUs (AMD EPYC).", "r²SCAN+rVV10 relaxation (80 atoms, 2×2×2 k-mesh, 4 steps): 99 s on 16 vCPUs (AMD EPYC).", "r²SCAN+rVV10 single point with band energies, 2 runs (8 atoms, 147 k-points): 9 s (bands at 3 k-points) and 20 s (bands at 70 k-points) on 4 vCPUs (AMD EPYC).", "The learned potential PET-MAD, relaxations of the shaken end members, with the choice of their supercell (80 atoms): 76 s on 4 vCPUs (AMD EPYC).", "HSE06 single point with band energies, 2 runs (8 atoms, 75 k-points, bands at 2 k-points): 65 s to 3.4 min each on 4 vCPUs (Intel Xeon).", "HSE06 single point with band energies, 2 runs (8 atoms, 10 k-points, bands at 2 k-points): 29 to 40 s each on 16 vCPUs (Intel Xeon).", "icet and the learned potential PET-MAD, search for a special quasirandom structure, and its relaxation to start DFT from (80 atoms): 1.9 min on 4 vCPUs (AMD EPYC).", "HSE06 single point with unfolded bands, 2 runs (80 atoms, 1 k-point, bands at 1 k-point): 24 to 50 min each on 16 vCPUs.", "Together these used 23 vCPU-hours.", "Of these, the runs added for a random alloy's supercell (methods run: r²SCAN+rVV10, a learned potential, HSE06, r²SCAN+rVV10+SOC) used 23 vCPU-hours.", "A calculation may also rest on runs that weren't added for it.", "Its runs, timed or not, include those on its pure end members."]}}